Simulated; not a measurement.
{"property": "binding energies and charge levels of a defect pair", "host": "wurtzite AlN", "formula": "AlN", "space_group": "P6_3mc", "defect": "Sc on a site of Al next to an interstitial N", "symbol": "Sc_Al–N_i", "method": "The defects' values and the gaps are calculated by DFT, and not measured. The main ones are the hybrid HSE06's, with PBE0's and r²SCAN's beside them where those were obtained. The program is the DFT code, a plane-wave PAW code, at 420 eV, with one mean-value k-point in each supercell. In every functional the cell is held at r²SCAN's lattice, and the host's sites and the distances between them are r²SCAN's. At each charge r²SCAN relaxed many starts in the small cell (sites, bonds made or broken, spins and random moves), and the best of those in the main cell. HSE06 then relaxed the best few at the charges that might be stable, with further starts where a carrier might settle on one atom. PBE0, whose gap is wider, relaxed HSE06's lowest states again. Charged cells have Kumagai and Oba's correction (Phys. Rev. B 89, 195205), by our own code, with the static permittivity. Band edges are the perfect crystal's in the same functional, a hybrid's from a coarse mesh plus r²SCAN's change to a fine one, and they aren't shifted to the measured gap. As a check of the size, r²SCAN's lowest structures were relaxed again in the large cell. There is no spin–orbit coupling, dispersion term or vibrational energy. Each run's spin is collinear and fixed. Open shells with no net spin were tried only on dangling bonds in a covalent crystal, or where some moments had turned over by themselves. Holes on separate anions were mostly tried only with parallel spins, so their net spin is undecided.", "known_error": "Against 60 measured levels of pairs, most of them in Si and none a deep one in an oxide, this method's HSE06 missed by 0.09 eV on average and by at most 0.42, so close levels or spins may be in the wrong order, and 14 of the 60 came out metastable or at or beyond a band's edge. Against 18 measured binding energies HSE06 missed by 0.21 eV on average and by at most 0.74, nearly always binding too strongly. Other functionals' values weren't checked against measurements. Levels in wide-gap oxides and nitrides are probably less sure, since they move with the share of exact exchange. The large cell moved about 95% of r²SCAN's levels and bindings by 0.09 eV or less, though it tends to move a layered host's further. Searching 61 defects again, with three times the random moves, found a lower state in HSE06 for 5 of them, by 0.2 to 0.5 eV, and at 7 of 183 stable charges.", "definitions": "The two parts are nearest neighbours of their kinds of site, and an interstitial lies beside its partner or on an atom beside it. A binding energy is the separate parts' energy less the pair's, so it's positive where they attract. At a fixed charge the parts share it in the cheapest way that their counted states allow, which may leave a hole (h⁺) or an electron (e⁻) to the crystal. At a given Fermi level each has its own stable charge, and electrons come and go at that level. A neutral defect is the lowest of its neutral state and its charged ones with their carriers given to the crystal, at the band's edge or self-trapped. Each charge has the lowest sites, shape and spin that were found for it, so a level may join states on unlike sites. Levels are thermodynamic. Stable charges, structures and unlabelled values are HSE06's. A level at or just beyond an edge is of a localised state, and may lie inside the real gap, above all where HSE06's is too narrow. Another functional's values are for the same charges, from its own valence band, and may lie outside its own gap. They're left out where no such state was obtained in it, or its lowest isn't counted. A state isn't counted if a carrier has over 30% of its weight spread on the far half of the atoms, so shallow, hydrogen-like levels are missing, and such a donor or acceptor shows as charged across the gap. Nor is one in which the host breaks down at an extreme charge, by joining its anions with more holes than the parts bring or by further atoms leaving their sites, though most that have a milder charge's shape do count, as do most pairs with v_O at +2. Such states weren't searched in full. A state's energy is its cell's less the perfect cell's, with its electrons exchanged at the valence band's top and no reservoir for its atoms. Its nearest atoms are in Å from its middle. An atom's moment is the spin in its share of the cell, which can be a neighbour's dangling bond's. A small v is a vacancy.", "notes_with_values_in_HSE06_unless_they_name_another_method": [], "band_gap_eV": {"HSE06": 5.6, "PBE0": 6.32, "r2SCAN": 4.88}, "binding_energies": {"at_fixed_charge": [{"reaction": "Sc_Al(0) + N_i(+2) → Sc_Al–N_i(+2)", "binding_eV": {"HSE06": 0.14, "PBE0": 0.14, "r2SCAN": 0.14, "r2SCAN_in_the_large_cell": 0.18}}, {"reaction": "Sc_Al(0) + N_i(+1) → Sc_Al–N_i(+1)", "binding_eV": {"HSE06": 0.1, "PBE0": 0.1, "r2SCAN": 0.11, "r2SCAN_in_the_large_cell": 0.13}}, {"reaction": "Sc_Al(0) + N_i(0) → Sc_Al–N_i(0)", "binding_eV": {"HSE06": 0.57, "PBE0": 0.57, "r2SCAN": 0.61, "r2SCAN_in_the_large_cell": 0.61}}, {"reaction": "Sc_Al(0) + N_i(-1) → Sc_Al–N_i(-1)", "binding_eV": {"HSE06": 0.68, "PBE0": 0.69, "r2SCAN": 0.68, "r2SCAN_in_the_large_cell": 0.7}}, {"reaction": "Sc_Al(0) + N_i(-3) → Sc_Al–N_i(-3)", "binding_eV": {"HSE06": 0.87, "PBE0": 0.87, "r2SCAN": 0.89, "r2SCAN_in_the_large_cell": 1.0}}], "by_fermi_level_in_HSE06": [{"fermi_level": "the valence band's top", "reaction": "Sc_Al(0) + N_i(+3) + e⁻ → Sc_Al–N_i(+2)", "binding_eV": {"HSE06": 0.04}}, {"fermi_level": "mid-gap", "reaction": "Sc_Al(0) + N_i(-1) → Sc_Al–N_i(-1)", "binding_eV": {"HSE06": 0.68}}, {"fermi_level": "the conduction band's bottom", "reaction": "Sc_Al(0) + N_i(-3) → Sc_Al–N_i(-3)", "binding_eV": {"HSE06": 0.87}}], "between_neutral_defects_in_HSE06": {"binding_eV": {"HSE06": 0.57}, "with_their_carriers_in_the_crystal": []}}, "stable_charges_in_HSE06": [2, 1, 0, -1, -3], "charge_transition_levels": [{"transition": "(+2/+1)", "above_valence_band_eV": {"HSE06": 0.56, "PBE0": 0.93, "r2SCAN": -0.01, "r2SCAN_in_the_large_cell": 0.0}, "below_conduction_band_in_HSE06_eV": 5.04}, {"transition": "(+1/0)", "above_valence_band_eV": {"HSE06": 1.76, "PBE0": 2.13, "r2SCAN": 1.21, "r2SCAN_in_the_large_cell": 1.23}, "below_conduction_band_in_HSE06_eV": 3.84}, {"transition": "(0/-1)", "above_valence_band_eV": {"HSE06": 2.6, "PBE0": 2.98, "r2SCAN": 2.06, "r2SCAN_in_the_large_cell": 2.05}, "below_conduction_band_in_HSE06_eV": 3.0}, {"transition": "(-1/-3)", "above_valence_band_eV": {"HSE06": 4.92, "PBE0": 5.3, "r2SCAN": 4.3, "r2SCAN_in_the_large_cell": 4.27}, "below_conduction_band_in_HSE06_eV": 0.68}], "levels_of_metastable_charges_between": [{"transition": "(-2/-3)", "above_valence_band_eV": {"HSE06": 4.03, "r2SCAN": 3.55}, "below_conduction_band_in_HSE06_eV": 1.57}], "parts_alone": {"Sc_Al": {"stable_charges_in_HSE06": [0], "charge_transition_levels": [], "levels_at_or_just_beyond_an_edge_in_HSE06": [{"transition": "(0/-1)", "above_valence_band_eV": {"HSE06": 5.73, "PBE0": 6.12, "r2SCAN": 5.12, "r2SCAN_in_the_large_cell": 5.1}, "below_conduction_band_in_HSE06_eV": -0.14, "below_conduction_band_in_PBE0_eV": 0.21}]}, "N_i": {"stable_charges_in_HSE06": [3, 2, 1, 0, -1, -3], "charge_transition_levels": [{"transition": "(+3/+2)", "above_valence_band_eV": {"HSE06": 0.1, "PBE0": 0.47, "r2SCAN": -0.53, "r2SCAN_in_the_large_cell": -0.49}, "below_conduction_band_in_HSE06_eV": 5.5}, {"transition": "(+2/+1)", "above_valence_band_eV": {"HSE06": 0.52, "PBE0": 0.89, "r2SCAN": -0.03, "r2SCAN_in_the_large_cell": -0.04}, "below_conduction_band_in_HSE06_eV": 5.08}, {"transition": "(+1/0)", "above_valence_band_eV": {"HSE06": 2.23, "PBE0": 2.6, "r2SCAN": 1.7, "r2SCAN_in_the_large_cell": 1.7}, "below_conduction_band_in_HSE06_eV": 3.37}, {"transition": "(0/-1)", "above_valence_band_eV": {"HSE06": 2.71, "PBE0": 3.09, "r2SCAN": 2.13, "r2SCAN_in_the_large_cell": 2.14}, "below_conduction_band_in_HSE06_eV": 2.89}, {"transition": "(-1/-3)", "above_valence_band_eV": {"HSE06": 5.01, "PBE0": 5.4, "r2SCAN": 4.4, "r2SCAN_in_the_large_cell": 4.42}, "below_conduction_band_in_HSE06_eV": 0.58}], "levels_of_metastable_charges_between": [{"transition": "(-2/-3)", "above_valence_band_eV": {"HSE06": 4.2, "r2SCAN": 3.72}, "below_conduction_band_in_HSE06_eV": 1.39}]}}, "states": [{"method": "HSE06", "charge": 3, "stable_for_fermi_levels_eV": null, "net_spin_μB": 0, "structure": "One Sc lies between the sites, with 7 N at 2.01 to 2.65 Å and 2 Al at 2.52 to 2.53 Å. One N lies 0.91 Å from a 4-fold site of N, with 1 N at 1.11 Å and 1 Sc at 2.12 Å. Those two atoms are 2.12 Å apart. Of the host's other atoms, these have drawn together: Al–N from 3.08 to 2.16 Å. Of the host's other atoms, these have drawn apart: N–Al from 1.90 to 2.61 Å.", "energy_eV": {"HSE06": -1979.763}, "of_which_Kumagai_Oba_correction_eV": 2.065}, {"method": "HSE06", "charge": 2, "stable_for_fermi_levels_eV": [0.0, 0.56], "net_spin_μB": 1, "structure": "One Sc lies 0.57 Å from a 4-fold site of Al, with 6 N at 2.00 to 2.34 Å. One N lies 0.63 Å from a 4-fold site of N, with 1 N at 1.17 Å, 1 Al at 1.93 Å and 1 Sc at 2.33 Å. Those two atoms are 2.33 Å apart. Of the host's other atoms, these have drawn apart: Al–N from 1.89 to 2.88 Å. Its largest moments, in μB, are 0.40 on N and 0.40 on N.", "energy_eV": {"HSE06": -1979.822}, "of_which_Kumagai_Oba_correction_eV": 1.052, "nearest_atoms": ["N 0.14 -0.26 1.13", "Sc -0.14 0.26 -1.13", "N -0.43 0.77 1.13", "Al -0.11 -1.94 2.04", "N 1.58 1.26 -1.23", "N -1.88 1.26 -1.21", "N -0.15 -1.76 -1.21", "N -0.15 0.25 -3.47", "Al 1.73 1.34 2.04"], "next_state_found": {"method": "HSE06", "higher_by_eV": {"HSE06": 0.07}, "net_spin_μB": 1, "structure": "One Sc lies on a 4-fold site of Al, with 5 N at 1.99 to 2.23 Å. One N lies 0.60 Å from a 4-fold site of N, with 1 N at 1.16 Å, 1 Al at 1.89 Å and 1 Sc at 2.23 Å. Those two atoms are 2.23 Å apart. Of the host's other atoms, these have drawn together: Al–N from 3.08 to 2.16 Å. Of the host's other atoms, these have drawn apart: Al–N from 1.90 to 2.57 Å and Al–N from 1.89 to 2.85 Å. Its largest moments, in μB, are 0.40 on N and 0.40 on N."}}, {"method": "HSE06", "charge": 1, "stable_for_fermi_levels_eV": [0.56, 1.76], "net_spin_μB": 2, "structure": "One Sc lies 0.40 Å from a 4-fold site of Al, with 6 N at 2.02 to 2.55 Å. One N lies 0.65 Å from a 4-fold site of N, with 1 N at 1.25 Å, 1 Al at 1.83 Å and 1 Sc at 2.14 Å. Those two atoms are 2.14 Å apart. Of the host's other atoms, these have drawn apart: Al–N from 1.89 to 2.86 Å. Its largest moments, in μB, are 0.91 on N and 0.69 on N.", "energy_eV": {"HSE06": -1979.26}, "of_which_Kumagai_Oba_correction_eV": 0.333, "nearest_atoms": ["N 0.00 -0.29 1.03", "Sc 0.00 0.29 -1.03", "N 0.00 0.92 1.33", "Al 0.00 -1.88 1.94", "N -1.72 1.32 -1.28", "N 1.72 1.32 -1.28", "N 0.00 -1.72 -1.32", "N 0.00 0.31 -3.57", "Al 1.75 1.41 1.93", "Al -1.75 1.42 1.93"], "next_state_found": {"method": "HSE06", "higher_by_eV": {"HSE06": 0.13}, "net_spin_μB": 2, "structure": "One Sc lies on a 4-fold site of Al, with 5 N at 2.01 to 2.24 Å. One N lies 0.71 Å from a 4-fold site of N, with 1 N at 1.25 Å, 1 Al at 1.84 Å and 1 Sc at 2.13 Å. Those two atoms are 2.13 Å apart. Of the host's other atoms, these have drawn apart: Al–N from 1.90 to 2.99 Å. Its largest moments, in μB, are 0.99 on N and 0.58 on N."}}, {"method": "HSE06", "charge": 0, "stable_for_fermi_levels_eV": [1.76, 2.6], "net_spin_μB": 1, "structure": "One Sc lies on a 4-fold site of Al, with 6 N at 2.03 to 2.78 Å. One N lies 0.71 Å from a 4-fold site of N, with 1 N at 1.34 Å, 2 Al at 1.81 to 2.03 Å and 1 Sc at 2.08 Å. Those two atoms are 2.08 Å apart. Of the host's other atoms, these have drawn apart: Al–N from 1.89 to 2.86 Å. Its largest moments, in μB, are 0.41 on N and 0.39 on N.", "energy_eV": {"HSE06": -1977.504}, "of_which_Kumagai_Oba_correction_eV": 0, "nearest_atoms": ["N 0.23 -0.26 0.98", "Sc -0.23 0.26 -0.98", "N -0.43 0.91 0.99", "Al -0.18 -1.82 1.80", "Al 1.41 1.21 1.74", "N 1.49 1.25 -1.44", "N -1.99 1.25 -1.45", "N -0.26 -1.77 -1.45", "N 1.38 -2.59 1.14"], "next_state_found": {"method": "HSE06", "higher_by_eV": {"HSE06": 0.04}, "net_spin_μB": 1, "structure": "One Sc lies on a 4-fold site of Al, with 6 N at 2.04 to 2.78 Å. One N lies 0.71 Å from a 4-fold site of N, with 1 N at 1.34 Å, 2 Al at 1.81 to 2.03 Å and 1 Sc at 2.08 Å. Those two atoms are 2.08 Å apart. Of the host's other atoms, these have drawn apart: Al–N from 1.89 to 2.85 Å. Its largest moments, in μB, are 0.41 on N and 0.40 on N."}}, {"method": "HSE06", "charge": -1, "stable_for_fermi_levels_eV": [2.6, 4.92], "net_spin_μB": 0, "structure": "One Sc lies on a 4-fold site of Al, with 5 N at 2.04 to 2.10 Å. One N lies 0.78 Å from a 4-fold site of N, with 1 N at 1.47 Å, 2 Al at 1.76 to 1.88 Å and 1 Sc at 2.04 Å. Those two atoms are 2.04 Å apart. Of the host's other atoms, these have drawn apart: Al–N from 1.89 to 2.89 Å.", "energy_eV": {"HSE06": -1974.902}, "of_which_Kumagai_Oba_correction_eV": 0.08, "nearest_atoms": ["N 0.28 -0.26 0.95", "Sc -0.28 0.26 -0.95", "N -0.45 1.01 0.95", "Al -0.24 -1.78 1.67", "Al 1.31 1.18 1.58", "N 1.43 1.25 -1.53", "N -2.03 1.25 -1.55", "N -0.30 -1.75 -1.54", "N 1.33 -2.59 1.04"], "next_state_found": {"method": "HSE06", "higher_by_eV": {"HSE06": 0.18}, "net_spin_μB": 0, "structure": "One Sc lies on a 4-fold site of Al, with 5 N at 2.00 to 2.10 Å. One N lies 0.79 Å from a 4-fold site of N, with 1 N at 1.46 Å, 2 Al at 1.76 to 1.89 Å and 1 Sc at 2.00 Å. Those two atoms are 2.00 Å apart. Of the host's other atoms, these have drawn apart: Al–N from 1.89 to 2.87 Å."}}, {"method": "HSE06", "charge": -2, "stable_for_fermi_levels_eV": null, "net_spin_μB": 1, "structure": "One N lies between the sites, with 3 Al at 1.78 to 1.97 Å, 1 N at 2.09 Å and 1 Sc at 2.23 Å. One Sc lies on a 4-fold site of Al, with 5 N at 2.07 to 2.23 Å. Those two atoms are 2.23 Å apart. Of the host's other atoms, these have drawn together: Al–N from 3.08 to 2.01 Å. Of the host's other atoms, these have drawn apart: Al–N from 1.90 to 3.08 Å. Its largest moments, in μB, are 0.45 on N and 0.36 on N.", "energy_eV": {"HSE06": -1969.095}, "of_which_Kumagai_Oba_correction_eV": 0.528}, {"method": "HSE06", "charge": -3, "stable_for_fermi_levels_eV": [4.92, 5.6], "net_spin_μB": 0, "structure": "One Sc lies on a 4-fold site of Al, with 5 N at 2.09 to 2.14 Å. One N lies between the sites, with 5 Al at 1.91 to 2.03 Å, 1 Sc at 2.11 Å and 3 N at 2.28 to 2.32 Å. Those two atoms are 2.11 Å apart.", "energy_eV": {"HSE06": -1965.066}, "of_which_Kumagai_Oba_correction_eV": 1.39, "nearest_atoms": ["Sc -0.75 0.43 0.60", "N 0.75 -0.43 -0.60", "Al 2.16 -1.25 -1.60", "Al 0.76 1.24 -1.61", "Al -0.69 -1.28 -1.62", "Al 2.15 0.39 0.60", "Al 0.74 -2.07 0.60", "N 0.84 1.74 0.24", "N -1.07 -1.61 0.23", "N -2.53 1.46 0.08", "N -0.85 0.49 2.73", "N 2.56 -1.49 0.31", "N 2.35 0.51 -2.43", "N -0.91 0.52 -2.36", "N 0.74 -2.30 -2.44"], "next_state_found": {"method": "HSE06", "higher_by_eV": {"HSE06": 0.06}, "net_spin_μB": 0, "structure": "One Sc lies on a 4-fold site of Al, with 5 N at 1.99 to 2.21 Å. One N lies between the sites, with 1 Sc at 1.99 Å, 5 Al at 1.99 to 2.03 Å and 3 N at 2.28 to 2.34 Å. Those two atoms are 1.99 Å apart."}}], "search": {"charges_tried": [-5, -4, -3, -2, -1, 0, 1, 2, 3, 4, 5], "r2SCAN_relaxations_in_the_small_cell": 686, "r2SCAN_relaxations_in_the_main_cell": 91, "HSE06_relaxations": 36}, "host_crystal": {"lattice": "relaxed in r²SCAN", "primitive_cell_Å": ["3.1066 0.0000 0.0000", "-1.5533 2.6904 0.0000", "0.0000 0.0000 4.9785"], "atoms_Å": ["Al 0.0000 1.7936 0.0010", "Al 1.5533 0.8968 2.4902", "N 0.0000 1.7936 1.9008", "N 1.5533 0.8968 4.3900"], "static_permittivity_in_r2SCAN_xx_yy_zz": [7.7, 7.7, 9.1], "supercells": {"small": {"atoms": 72, "nearest_image_Å": 9.6}, "main": {"atoms": 160, "nearest_image_Å": 12.4, "matrix": [[-4, 0, 0], [1, -2, 2], [2, 5, 0]], "k_point": [0.188, 0.145, 0.25]}, "large": {"atoms": 320, "nearest_image_Å": 15.9}}}, "run_times": ["search of many r²SCAN relaxations, four at a time, in the small cell, 15 runs (72 to 73 atoms): 426 to 1,027 s each on 16 vCPUs (AMD EPYC).", "r²SCAN relaxation, in the main cell, 92 runs: 24 to 151 s each on 8 vCPUs (AMD EPYC, Intel Xeon).", "HSE06 band edges, in the primitive cell (4 atoms): 8 s on 32 vCPUs (AMD EPYC).", "r²SCAN band edges, in the primitive cell, 2 runs (4 atoms): 6 to 10 s each on 32 vCPUs (AMD EPYC).", "HSE06 relaxation, in the main cell, 37 runs: 5 to 14 s each on one H100.", "r²SCAN relaxation, in the large cell: 29 s on 32 vCPUs (AMD EPYC).", "r²SCAN relaxation, in the large cell, 6 runs: 5 to 8 s each on one H100.", "PBE0 relaxation, in the main cell, 7 runs: 4 to 9 s each on one H100.", "PBE0 band edges, in the primitive cell (4 atoms): 9 s on 32 vCPUs (AMD EPYC)."]}